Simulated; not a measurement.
{"formula": "ScZrMo4", "space_group": "F-43m", "property": "Bader charges", "method": {"name": "r²SCAN, with Bader's analysis of the density", "program": "our DFT code", "known_error": "In our tests on over 100 crystals, our DFT code's and VASP's mean charges of an element differed by 0.01 e in the median, and by about 0.3 e at most, in perchlorates, where our DFT code's match a calculation with all the electrons."}, "notes": ["A Bader charge is not an oxidation state: in a salt it's usually smaller, and in an alloy it also counts how the atoms share the space.", "Our own script averages the atoms' charges, and gives any maximum of the density on a bond between two like atoms of a non-metal or metalloid to those atoms.", "Electrons between the atoms, as in an electride, count as an atom's unless the density has a maximum there."], "values": {"mean_charges_e": {"Sc": 1.53, "Zr": 1.35, "Mo": -0.72}, "mean_basin_volumes_Å3": {"Sc": 11.1, "Zr": 15.5, "Mo": 20.6}}, "structure": {"cell": {"a": 7.579}, "sites": [["Sc", "4a", 0, 0, 0], ["Zr", "4c", 0.25, 0.25, 0.25], ["Mo", "16e", 0.6252, 0.6252, 0.6252]], "relaxed_in": "r²SCAN", "starting_structure": "a calculated one from the Alexandria database"}, "ground_state": {"method": "r²SCAN", "program": "our DFT code", "energy_above_hull_meV_per_atom": 4, "magnetic_order": "none"}, "run_times": {"this_property": ["Our DFT code, r²SCAN single point with Bader charges (6 atoms, 9×9×9 k-mesh): 9 s on 4 vCPUs (AMD EPYC)."]}}